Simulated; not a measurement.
{"formula": "Zr4MnZn3", "space_group": "P4/mmm", "property": "electric field gradients and quadrupole couplings", "method": {"name": "r²SCAN", "program": "dft", "known_error": "In our tests on 74 crystals, none a known magnet or with a U, 83 quadrupole couplings lay typically 10% from the measured ones, but small ones can be far off, and in four salts with nearly degenerate d orbitals Fe's Mössbauer splittings were mostly 1.6 to 3 times too large."}, "notes": ["The gradients are for atoms at rest. Vzz is the tensor's principal value of largest size. A coupling is the size of eQVzz/h, for the isotope's tabulated quadrupole moment Q (Stone, IAEA, INDC(NDS)-0833, 2021). A site's number counts its element's sites in the structure's order.", "The gradients are those of the magnetic state, whose order, uneven filling of the orbitals or slight distortion can give a site a gradient or an asymmetry that the structure's symmetry forbids. Where it makes a site's atoms differ, the largest is given. An NQR line leaves out the hyperfine field of that order, which would split it.", "The remaining notes are on the crystal's structure and ground state.", "r²SCAN can give a metal moments that are too large, or that the real one lacks, and can choose the wrong order."], "caution": "Some of these results are doubtful; see the notes after them.", "structure": {"cell": {"a": 3.313, "c": 13.476}, "sites": [["Zr", "2g", 0, 0, 0.1258], ["Zr", "2g", 0, 0, 0.3759], ["Mn", "1c", 0.5, 0.5, 0], ["Zn", "1d", 0.5, 0.5, 0.5], ["Zn", "2h", 0.5, 0.5, 0.2524]], "relaxed_in": "r²SCAN", "starting_structure": "a calculated one from the Alexandria database"}, "values": {"sites": {"Zr1": {"Vzz_1e21_V_per_m2": 0.38, "asymmetry": 0.0, "isotope": "91Zr", "quadrupole_coupling_size_MHz": 1.63, "highest_NQR_line_MHz": 0.49}, "Zr2": {"Vzz_1e21_V_per_m2": 0.2, "asymmetry": 0.0, "isotope": "91Zr", "quadrupole_coupling_size_MHz": 0.838, "highest_NQR_line_MHz": 0.251}, "Mn": {"Vzz_1e21_V_per_m2": -1.32, "asymmetry": 0.0, "Vzz_axis": "along c", "isotope": "55Mn", "quadrupole_coupling_size_MHz": 10.6, "highest_NQR_line_MHz": 3.17}, "Zn1": {"Vzz_1e21_V_per_m2": 0.38, "asymmetry": 0.0, "isotope": "67Zn", "quadrupole_coupling_size_MHz": 1.13, "highest_NQR_line_MHz": 0.338}, "Zn2": {"Vzz_1e21_V_per_m2": 0.24, "asymmetry": 0.0, "isotope": "67Zn", "quadrupole_coupling_size_MHz": 0.703, "highest_NQR_line_MHz": 0.211}}}, "ground_state": {"method": "r²SCAN", "program": "dft", "energy_above_hull_meV_per_atom": 39, "magnetic_order": "ferromagnetic", "kind_of_order_is_decided_in_this_method": false}, "notes_on_the_results": {"notes": ["By Löwdin's projections, Mn's d orbitals hold 5.67 electrons, and dxy + dx²−y² − (dxz + dyz)/2 − dz² is −0.09, with z along the axis of Vzz. These counts move charge from anions to cations, so they compare only between sites with like neighbours, and to about 0.03 electron. A positive imbalance makes Vzz more positive, but uneven p orbitals, which aren't counted, often outweigh it.", "At Zr1, Zr2, Zn1 and Zn2, a coarser mesh of k-points may change the gradient by up to a quarter, or by 0.04 × 10²¹ V/m² where it is small.", "The remaining notes are on the crystal's structure and ground state.", "The magnetic order is undecided, since the lowest states are too close to rank with confidence."]}, "run_times": {"this_property": ["r²SCAN single point with electric field gradients, 2 runs (8 atoms, spin-polarised): 49 s (1,350 k-points) and 72 s (2,592 k-points) on 16 vCPUs (AMD EPYC).", "r²SCAN single point (8 atoms, 576 k-points, spin-polarised): 74 s on 4 vCPUs (AMD EPYC).", "Together these used 37 vCPU-minutes."]}}